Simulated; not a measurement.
{"formula": "LaMgRh4", "space_group": "F-43m", "property": "electric field gradients and quadrupole couplings", "method": {"name": "r²SCAN", "program": "dft", "known_error": "In our tests on 74 crystals, 83 quadrupole couplings of various elements lay typically 10% from the measured ones, and within 25% four times in five, though small ones can be far off."}, "notes": ["The gradients are for atoms at rest. Vzz is the tensor's principal value of largest size."], "values": {"sites": {"La": {"Vzz_1e21_V_per_m2": 0.0}, "Mg": {"Vzz_1e21_V_per_m2": 0.0}, "Rh": {"Vzz_1e21_V_per_m2": -3.57, "asymmetry": 0.0, "Vzz_axis": "along ⟨111⟩"}}}, "structure": {"cell": {"a": 7.499}, "sites": [["La", "4a", 0, 0, 0], ["Mg", "4c", 0.25, 0.25, 0.25], ["Rh", "16e", 0.6243, 0.6243, 0.6243]], "relaxed_in": "r²SCAN", "starting_structure": "a calculated one from the Alexandria database"}, "ground_state": {"method": "r²SCAN", "program": "dft", "energy_above_hull_meV_per_atom": 66, "magnetic_order": "none"}, "notes_on_the_results": {"notes": ["Among the atoms of Rh, Vzz lies along 4 different directions.", "By Löwdin's projections, Rh's d orbitals hold 8.35 electrons, and dxy + dx²−y² − (dxz + dyz)/2 − dz² is +0.26, with z along the axis of Vzz. These counts move charge from anions to cations, so they compare only between sites with like neighbours, and to about 0.03 electron. A positive imbalance makes Vzz more positive, but uneven p orbitals, which aren't counted, often outweigh it."]}, "run_times": {"this_property": ["r²SCAN single point with electric field gradients, 2 runs (6 atoms): 15 s (12×12×12 k-mesh) and 22 s (16×16×16 k-mesh) on 4 vCPUs (AMD EPYC).", "r²SCAN single point (6 atoms, 1,024 k-points): 11 s on 4 vCPUs (AMD EPYC).", "Together these used 3.2 vCPU-minutes."]}}